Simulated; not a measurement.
{"step": "Al(C2H5)3Cl* → Al(C2H5)2Cl* + C2H5*", "face": "γ-TiAl(110)", "about": "Part of a network of reactions for the thermal atomic layer deposition of TiAl on itself. The slab was cut from the crystal at rev-vdW-DF2's lattice (a = 2.808, c = 4.064 Å), and is 8.4 Å thick, with its lowest 57% of atoms held and Al outermost. Its indices are those of the usual four-atom cell, whose a is √2 times that one. In rev-vdW-DF2 it had the lowest surface energy, by only 1 to 3%, of 8 endings of 5 low-index faces that aren't polar, each in its smallest cell, at chemical potentials midway between those of the film's equilibria with its two neighbouring solids. In rev-vdW-DF2's tests of this slab with Cl, CO and an adatom, a finer k-mesh than the energies' moved an energy of adsorption by up to 0.02 eV (1.3%), a wider cell (where the site was the same) by 0.02 eV (1.4%), and more held layers by 0.09 eV (6.0%), where the percentages are of those energies' mean size. The film is taken to be this form of the crystal, though it may grow in another, or be amorphous. The clean slab has no moment in rev-vdW-DF2, but r²SCAN+rVV10 has a magnetic state that is 5 meV an atom lower, which isn't used.", "method": "Plane-wave PAW DFT in our DFT code. rev-vdW-DF2 made the structures and vibrations, from starts that learned potentials proposed, and r²SCAN+rVV10, optB88-vdW and RPBE are single points on those structures. optB88-vdW is close kin to rev-vdW-DF2, so their agreement shows little, and RPBE has no dispersion, so it binds large fragments too weakly. A star marks what is adsorbed. Each fragment is alone in its cell on a clean face, where a film that grows is crowded and rough. Energies are electronic, with no zero-point energy unless they say so. The slab is Al48Ti36, with its lowest 48 atoms held, in a cell of 1.37 nm² by 30 Å, with a dipole correction. Its k-mesh is 2×2 shifted for structures and 3×3 for energies, which are extrapolated from a Gaussian smearing of 0.2 eV. Each energy had a search for lower electronic states. rev-vdW-DF2's also tested for a magnet, and the other methods have spin only where it found one. Wavenumbers are with the slab held still, so by the reduced mass the stretch of a bond to one of its atoms is too low, by up to about half where that atom is much the lighter. Reactants and products are each at their lowest found, and apart, from runs that aren't among those timed here. Atoms count as bonded within 1.22 times the sum of their covalent radii plus 0.1 Å, and hollows of different stacking aren't told apart.", "search": "The learned potential PET-MAD began 18 scans and 40 guesses with the bonds half made, and refined the lowest, which it also tried at 24 other places. Another learned potential climbed from 32 copies of the lowest tops. DFT tried 4 of the lowest paths, and a lower one may exist. Moves between sites and conformers are taken to be faster than the step. One calculator jumped between all these structures, which is the likely cause of any warning on its trajectory's energy.", "known_errors": ["Against 15 barriers of small molecules on Ru, Rh, Ir and NiAl, derived from measurements (three are those of functionals that match molecular beams, one of them RPBE), the mean absolute error was 0.41 eV (46% of the mean size) in rev-vdW-DF2, 0.50 (55%) in r²SCAN+rVV10, 0.35 (39%) in optB88-vdW and 0.16 (18%) in RPBE. On average rev-vdW-DF2 put the 7 from the gas 0.56 eV (77%) too low, the 5 splittings on the surface 0.29 eV (31%) too low and the 3 recombinations 0.28 eV (22%) too high. In rev-vdW-DF2, 29 differences between them of over 0.2 eV (0.87 on average) were 58% off, and 86% had the right sign. So rev-vdW-DF2 missed our pass mark (0.2 eV and 25%, with differences under 50% off and 85% right in sign). RPBE met it. Trends between faces are barely tested. No measured case had a halogen, a precursor or a large ligand, or was on Mo or a silicide.", "In all 26 whole reactions that were checked against tabulated enthalpies (of metal halides, carbonyls and RuO₄), all four methods put the way from the gaseous precursor to the film too far uphill, by a mean 1.6 to 1.9 eV a molecule (47% to 57% of the mean size). Their spread doesn't show this error, and how it's shared among the steps is unknown.", "A random 162 steps were searched again on PET-MAD alone, about three times as hard and from another seed. In rev-vdW-DF2 its top was over 0.1 eV lower (about 14% of a typical barrier) in 24, and that much higher in 11. Only 10 of the lower ones were converged saddles that lead to the products, and those were at most 0.5 eV lower.", "As a test of the program alone, VASP made r²SCAN+rVV10 single points on the same structures for 1099 steps of smaller fragments without spin. Its barriers differed from our DFT code's by a mean 0.004 eV (0.6% of their mean size), and by at most 0.03."], "outcome": "On the lowest proposed path DFT couldn't converge this step's saddle, so the barrier is only an estimate, which may be too high or too low. The top is no stationary point: DFT relaxed it with its reacting coordinates held where PET-MAD's path was highest, and with springs on any other bond within the adsorbate that was about to part. ", "reaction_energy_eV": {"rev-vdW-DF2": -0.45, "r²SCAN+rVV10": -0.55, "optB88-vdW": -0.33, "RPBE": -0.3, "range": "0.25 eV, 61% of their mean size (0.22 eV without RPBE)", "signs": "agree"}, "in_rev-vdW-DF2": {"apart": {"Al(C2H5)3Cl*": "C to 1 Al; Cl to 1 Al", "Al(C2H5)2Cl*": "Al to 4 Al and 1 Ti; C to 1 Al; Cl to 1 Al", "C2H5*": "C to 1 Al"}, "at_the_top": {"bonds_to_the_slab_Å": {"C16–Al(s)": [2.02]}, "own_bonds_Å": {"Al1–C2": 1.96, "C2–C5": 1.54, "Al1–C9": 1.96, "C9–C12": 1.54, "C16–C19": 1.53, "Al1–Cl23": 2.19}, "bader_charge_e": -0.85, "bader_charges_e": {"Al1": 2.2, "C2": -0.69, "C5": 0.03, "C9": -0.69, "C12": 0.03, "C16": -0.62, "C19": 0.03, "Cl23": -0.86}, "work_function_eV": {"clean": 4.29, "with_it": 3.99}, "largest_move_of_a_slab_atom_Å": 0.31, "wavenumbers_cm-1": "28i 8i 13 32 40 46 55 66 81 88 91 93 112 133 202 209 222 238 259 273 367 435 555 570 590 629 636 885 897 901 922 930 944 987 988 998 1107 1181 1182 1206 1213 1219 1352 1360 1362 1387 1388 1391 1436 1437 1437 1446 1449 1451 2864 2887 2890 2898 2909 2911 2914 2946 2947 2950 2965 2966 2974 2983 2984", "structure_Å": "Al1 0.00 0.00 3.90; C2 1.77 0.56 4.52; H3 1.92 0.01 5.47; H4 1.72 1.63 4.81; C5 2.96 0.31 3.59; H6 3.92 0.55 4.06; H7 3.01 -0.74 3.26; H8 2.88 0.92 2.67; C9 -1.78 0.54 4.52; H10 -1.74 1.61 4.79; H11 -1.92 0.00 5.48; C12 -2.97 0.26 3.59; H13 -2.90 0.87 2.67; H14 -3.93 0.49 4.07; H15 -2.99 -0.79 3.27; C16 -0.01 3.04 2.30; H17 0.84 2.33 2.44; H18 -0.95 2.47 2.48; C19 0.11 4.22 3.27; H20 1.04 4.78 3.09; H21 0.12 3.90 4.33; H22 -0.73 4.92 3.14; Cl23 0.01 -1.96 2.91; Al(s) -0.02 3.39 0.31"}}, "run_times": ["a search for a fragment's poses with the learned potential PET-MAD (107 atoms): 1,099 s on 16 vCPUs (Intel Xeon).", "a search for a step's saddles with the learned potential PET-MAD (107 atoms): 2,280 s on 16 vCPUs (AMD EPYC).", "rev-vdW-DF2 search for a saddle and its ends in our DFT code, with the learned potential PET-MAD choosing the steps, 2 runs (107 atoms): 593 to 8,294 s each on 16 vCPUs (Intel Xeon).", "rev-vdW-DF2 relaxation of a slab in our DFT code (84 atoms): 24 s on 16 vCPUs (AMD EPYC).", "rev-vdW-DF2 single point on a slab in our DFT code, with a search for lower electronic states, 3 runs (84 to 107 atoms): 24 to 490 s each on 16 vCPUs (AMD EPYC, Intel Xeon).", "r²SCAN+rVV10 single point on a slab in our DFT code, with a search for lower electronic states, 2 runs (84 to 107 atoms): 179 to 224 s each on 16 vCPUs (AMD EPYC, Intel Xeon).", "optB88-vdW single point on a slab in our DFT code, with a search for lower electronic states, 2 runs (84 to 107 atoms): 51 to 214 s each on 16 vCPUs (AMD EPYC, Intel Xeon).", "RPBE single point on a slab in our DFT code, with a search for lower electronic states, 2 runs (84 to 107 atoms): 83 to 134 s each on 16 vCPUs (AMD EPYC, Intel Xeon).", "searches for saddles and their ends with a learned potential, and not DFT (107 atoms): 27 s on one shared H100.", "rev-vdW-DF2 force constants of an adsorbate by finite differences in our DFT code, 4 runs (107 atoms): 834 to 1,808 s each on 16 vCPUs (AMD EPYC, Intel Xeon)."]}